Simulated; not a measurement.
{"formula": "Ni2IrPd", "space_group": "R-3m", "property": "Mössbauer parameters", "of": {"nucleus": "193Ir"}, "method": {"name": "r²SCAN", "program": "dft", "known_error": "These runs use the DFT code's usual PAW data, as the ground state did."}, "notes": ["The hyperfine field rests on the calculated magnetic order, leaves out its orbital and dipolar parts, which can be as large, and isn't given as a value. It has hardly been tested at this nucleus, and may be several times off.", "Spin–orbit coupling is left out, which can move the gradients at and beside Ir. In our tests it moved some heavy elements' by next to nothing, and Bi's in Bi₂Se₃ by over half.", "The gradients are those of the magnetic state, whose order, uneven filling of the orbitals or slight distortion can give a site a gradient or an asymmetry that the structure's symmetry forbids.", "The remaining notes are on the crystal's structure and ground state.", "r²SCAN can give a metal moments that are too large, or that the real one lacks, and can choose the wrong order."], "structure": {"cell": {"a": 2.67, "c": 25.027}, "sites": [["Ni", "6c", 0, 0, 0.2512], ["Ir", "3a", 0, 0, 0], ["Pd", "3b", 0, 0, 0.5]], "relaxed_in": "r²SCAN", "starting_structure": "a calculated one from the Alexandria database"}, "values": {"sites": {"Ir": {"isomer_shift_mm_per_s": 0.68, "quadrupole_splitting_mm_per_s": 1.31, "Vzz_1e21_V_per_m2": 8.49, "asymmetry": 0, "Vzz_axis": "along c", "contact_hyperfine_field_T": null}}}, "ground_state": {"method": "r²SCAN", "program": "dft", "energy_above_hull_meV_per_atom": 56, "magnetic_order": "antiferromagnetic"}, "notes_on_the_results": {"notes": ["The parameters are for atoms at rest. Velocities are for the γ ray of 73 keV. The splitting has the sign of eQVzz, for the ground level's tabulated quadrupole moment Q of +751 mb (Stone, IAEA, INDC(NDS)-0833, 2021).", "At Ir, a coarser mesh of k-points changes the quadrupole splitting by 0.18 mm/s.", "At Ir the calculation gives a contact hyperfine field of zero.", "By Löwdin's projections in the DFT code, Ir's d orbitals hold 7.97 electrons, and dxy + dx²−y² − (dxz + dyz)/2 − dz² is −0.16, with z along the axis of Vzz. These counts move charge from anions to cations, so they compare only between sites with like neighbours, and to about 0.03 electron. A positive imbalance makes Vzz more positive, but uneven p orbitals, which aren't counted, often outweigh it.", "The isomer shift is against Ir metal, from the density at the nucleus by a straight line that is fitted to the measured shifts of 7 sites. So few sites make the known error itself unsure, and five of them are complex ions, which we calculated in salts of our own choice."]}, "run_times": {"this_property": ["r²SCAN single point with electric field gradients (8 atoms, 4,096 k-points, spin-polarised): 69 s on 16 vCPUs (Intel Xeon).", "r²SCAN single point with electric field gradients on a coarser k-mesh as a check (8 atoms, 1,728 k-points, spin-polarised): 2.5 min on 4 vCPUs (Intel Xeon).", "r²SCAN single point (8 atoms, 2,700 k-points, spin-polarised): 41 s on 16 vCPUs (AMD EPYC).", "Together these used 39 vCPU-minutes."]}}